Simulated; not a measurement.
{"formula": "SrPtCuGa2", "space_group": "P4/nmm", "property": "surface energy and work function", "of": {"face": "(1 0 3)", "termination": "CuGa, with Pt at 0.28 Å beneath it as cut"}, "method": {"name": "r²SCAN on a slab", "program": "dft", "known_error": "In our r²SCAN tests, work functions were 0.2 eV too low on average and up to 0.7 (37 faces of 16 crystals), and five elements' mean surface energies within 21% of measurement; compounds' are untested."}, "notes": ["The surface stress is rough: in our test on one face of a metal, it went from 0.8 to 1.9 N/m with the mesh and the thickness.", "The cut breaks 16.4 Sr–Ga (3.35 to 3.52 Å), 8.2 Sr–Cu (3.28 Å), 5.5 Pt–Ga (2.53 to 2.57 Å), 5.5 Sr–Pt (3.36 Å), 2.7 Cu–Ga (2.47 Å) and 2.7 Ga–Ga (3.13 Å) bonds per nm², for the two new faces together.", "The slab is bare and stoichiometric. A learned potential (PET-OMat) chose its cut and starting positions, from which r²SCAN relaxed it, with its middle held. A reconstruction may have been missed, and no other thickness was tried.", "The values leave out spin–orbit coupling."], "values": {"surface_energy_J_per_m2": 0.96, "work_function_eV": 3.67, "tensile_surface_stress_averaged_over_directions_N_per_m": 0.8, "outer_atoms_move_out_from_slab_middle_A": {"Cu": -0.31, "Ga": -0.11}}, "structure": {"origin_choice": 2, "cell": {"a": 4.428, "c": 9.862}, "sites": [["Sr", "2c", 0.25, 0.25, 0.2447], ["Pt", "2c", 0.25, 0.25, 0.6319], ["Cu", "2a", 0.75, 0.25, 0], ["Ga", "2b", 0.75, 0.25, 0.5], ["Ga", "2c", 0.25, 0.25, 0.8879]], "relaxed_in": "r²SCAN", "starting_structure": "a calculated one from the Open Quantum Materials Database", "slab": {"atoms": 40, "thickness_A": 10.6, "surface_cell": {"a": 4.43, "b": 16.54, "gamma": 90.0}}}, "ground_state": {"method": "r²SCAN", "program": "dft", "energy_above_hull_meV_per_atom": 17, "magnetic_order": "none"}, "run_times": {"this_property": ["The learned potential PET-OMat, first guess at the structure, which DFT may not use (10 atoms): 11 s on 4 vCPUs (AMD EPYC).", "The learned potential PET-OMat, screening and relaxations of candidate slabs, 3 runs (at most 112 atoms): from 48 s (1 face) to 5.9 min (13 faces) on 16 vCPUs (AMD EPYC), summing to 7.5 min.", "r²SCAN relaxation in a fixed cell, 4 runs (cell with vacuum): from 32 s (30 atoms, 36 k-points, 5 steps) to 3.3 min (40 atoms, 45 k-points, 5 steps) on 16 vCPUs, summing to 6.2 min.", "r²SCAN single point, 8 runs: from 16 s (10 atoms, 1,170 k-points) to 1.9 min (40 atoms, 52 k-points, cell with vacuum) on 16 vCPUs, summing to 6.2 min.", "Together these used 5.3 vCPU-hours.", "These runs were for 4 cuts of its faces together."]}}